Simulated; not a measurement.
{"formula": "Sc2SbTe", "space_group": "P6_3/mmc", "property": "surface energy and work function", "of": {"face": "(1 0 -1 0)", "termination": "Te (out of Sc2Te), with 2 Sc (out of Sc2Te) at 1.19 Å and 2 Sb at 2.39 Å beneath it as cut"}, "method": {"name": "r²SCAN+rVV10 on a slab", "program": "dft", "known_error": "In our r²SCAN tests, work functions were 0.2 eV too low on average and up to 0.7 (37 faces of 16 crystals), and five elements' mean surface energies within 21% of measurement; compounds' are untested."}, "notes": ["The surface stress is rough: in our test on one face of a metal, it went from 0.8 to 1.9 N/m with the mesh and the thickness.", "The cut isn't flat, but goes round some atoms.", "The cut breaks 7.1 Sc–Sb (2.87 Å) and 7.1 Sc–Te (2.99 Å) bonds per nm², for the two new faces together.", "The slab is bare and stoichiometric. A learned potential (PET-OMat) chose its cut and starting positions, from which r²SCAN+rVV10 relaxed it. A reconstruction may have been missed, and no other thickness was tried.", "The values leave out spin–orbit coupling."], "caution": "The crystal's structure or ground state is in some doubt; see the notes after the results.", "structure": {"cell": {"a": 4.134, "c": 13.643}, "sites": [["Sc", "4f", "1/3", "2/3", 0.6175], ["Sb", "2a", 0, 0, 0], ["Te", "2c", "1/3", "2/3", 0.25]], "relaxed_in": "r²SCAN+rVV10", "starting_structure": "a calculated one, made by putting other elements into a structure from the Materials Project or the Crystallography Open Database and relaxing it with the learned potential PET-OMat", "slab": {"atoms": 24, "thickness_A": 10.7, "surface_cell": {"a": 4.13, "b": 13.64, "gamma": 90.0}}}, "values": {"surface_energy_J_per_m2": 0.88, "work_function_eV": 3.93, "tensile_surface_stress_averaged_over_directions_N_per_m": 0.6, "outer_atoms_move_out_from_slab_middle_A": {"Te": -0.11}}, "ground_state": {"method": "r²SCAN+rVV10", "program": "dft", "energy_above_hull_meV_per_atom": 0, "magnetic_order": "none"}, "notes_on_the_results": {"notes": ["The remaining notes are on the crystal's structure and ground state.", "Learned potentials relaxed some other structures of this formula and put them higher, and DFT didn't calculate them, so one may still be lower."]}, "run_times": {"this_property": ["The learned potential PET-OMat, first guess at the structure, which DFT may not use (8 atoms): 9 s on 4 vCPUs (Intel Xeon).", "The learned potential PET-OMat, screening and relaxations of candidate slabs, 3 runs (at most 112 atoms): from 35 s (1 face) to 2.7 min (13 faces) on 16 vCPUs, summing to 4.0 min.", "r²SCAN+rVV10 relaxation in a fixed cell (24 atoms, 27 k-points, cell with vacuum, 5 steps): 63 s on 4 vCPUs (AMD EPYC 9R45).", "r²SCAN+rVV10 single point, 3 runs: from 76 s (8 atoms, 1,064 k-points) to 1.9 min (24 atoms, 56 k-points, cell with vacuum) on 4 vCPUs, summing to 4.9 min.", "r²SCAN+rVV10 relaxation in a fixed cell, 3 runs (cell with vacuum): from 28 s (16 atoms, 54 k-points, 5 steps) to 69 s (24 atoms, 27 k-points, 4 steps) on 16 vCPUs (AMD EPYC), summing to 2.7 min.", "r²SCAN+rVV10 single point, 5 runs: from 29 s (16 atoms, 560 k-points) to 1.8 min (48 atoms, 28 k-points, cell with vacuum) on 16 vCPUs (AMD EPYC), summing to 4.8 min.", "Together these used 3.5 vCPU-hours.", "These runs were for 4 cuts of its faces together."]}}